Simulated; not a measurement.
{"formula": "Pd3Cu2Zn4", "space_group": "C2/m", "property": "optical response and colour of a metal", "method": {"name": "r²SCAN", "program": "dft", "known_error": "In our tests on 21 metals, its reflectance near 633 nm missed the measured one by 4 percentage points in the median, but by 19 to 28 in copper, TiN and AuAl₂, and in an earlier test by 38 in VN."}, "notes": ["The spectrum is that of independent particles, without local fields or spin–orbit coupling. The free electrons' damping isn't calculated, but taken as 0.1 eV. The transitions between bands are smeared by 0.1 eV, and their lifetimes, which would smooth peaks and dips, are left out.", "A reflectance is a flat surface's at normal incidence, and the colour is that of its mirror reflection in daylight. They and ε are means over polarisations. The film is free-standing and has that mean ε, and the sunlight is AM1.5G. The sphere is far smaller than the wavelength, and a value for a range is a mean over photon energy.", "r²SCAN puts the filled d bands of Cu too high, so any transitions from them begin too low, in a true metal by some tenths of an eV.", "The lowest plasmon is taken as the first energy at which ε₁ rises through zero with an ε₂ under 2, or under 5 if that zero is sharp."], "values": {"unscreened_plasma_energy_of_free_electrons_eV": 7.32, "least_unscreened_plasma_energy_over_polarisations_eV": 6.54, "polarisation_of_plasmon_and_onset": "in the direction in which the crystal conducts best", "lowest_plasmon_eV": null, "interband_onset_eV": null, "reflectance_percent": {"450 nm": 51, "550 nm": 64, "633 nm": 74, "650 nm": 76}, "permittivity_at_633_nm": {"ε1": -12, "ε2": 8.5}, "interband_ε2": {"0.5 eV": 61, "0.75 eV": 22, "1 eV": 18, "1.25 eV": 20, "1.5 eV": 11, "2 eV": 7.7, "3 eV": 6.7, "5 eV": 6.3}, "plasmonic_quality_−ε1/ε2_at_633_nm": 1.4, "colour_CIELAB": {"L*": 84, "a*": 3, "b*": 13, "C*": 13}, "sunlight_absorbed_by_an_opaque_piece_percent": 25, "daylight_through_a_10_nm_film_percent": 41, "width_of_hyperbolic_range_eV": 0.0, "absorption_of_a_small_sphere_in_water_um2_per_um3": {"400 to 700 nm": 29, "700 to 1350 nm": 2.5}, "mean_interband_ε2_from_800_to_2500_nm": 22}, "structure": {"cell": {"a": 8.198, "b": 3.851, "c": 7.954, "beta": 104.33}, "sites": [["Pd", "2a", 0, 0, 0], ["Pd", "4i", 0.3307, 0, 0.4248], ["Cu", "4i", 0.3355, 0, 0.7809], ["Zn", "4i", 0.0079, 0, 0.3372], ["Zn", "4i", 0.334, 0, 0.1072]], "relaxed_in": "r²SCAN", "starting_structure": "a calculated one from the Alexandria database"}, "ground_state": {"method": "r²SCAN", "program": "dft", "energy_above_hull_meV_per_atom": 75, "magnetic_order": "none"}, "notes_on_the_results": {"notes": ["The free electrons' plasma energy is 7.32 eV (8.1 at 19° from a, 7.2 along b and 6.5 at 33° from c). The plasmon is given for light polarised in the direction in which the crystal conducts best. That polarisation's ε₁ first rises through zero at 10.54 eV, but with an ε₂ of 2.0 that is too damped to count as a plasmon. With such a loss a zero counts only if its width is under a fifth of its energy, and this one's width is more than that energy. That polarisation has no plasmon up to 24 eV.", "For light polarised in the direction in which the crystal conducts best, the ε₂ of the transitions between bands is already over 1 at 0.3 eV, the lowest energy that is looked at, so no onset is given.", "At 633 nm, depending on the polarisation, the reflectance runs from 73 to 75%, a contrast of 2 points.", "The absorption of a small sphere of it in water has no strong, clear peak between 0.5 and 5 eV, but rises to 77 μm² per μm³ by 5 eV. The sphere's plasmon needs ε₁ near −3.5 and a small ε₂.", "From 3.66 eV to 3.80 eV, ε₁ is negative for one polarisation and positive for another. But to count as hyperbolic it has to be larger in size than ε₂ in both, and no such range is 0.05 eV wide. Within that stretch it comes nearest at 3.72 eV, where ε is −1.3 + 8.5i at 3° from a and 0.10 + 7.6i nearly perpendicular to the ab plane."]}, "run_times": {"this_property": ["r²SCAN single point with independent-particle optics (9 atoms, 576 k-points, 144-point k-mesh for the optics, 126 bands, k·p interpolation between the k-points): 41 s on 16 vCPUs (AMD EPYC)."]}}